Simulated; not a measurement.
{"formula": "ZrOS", "space_group": "P2_13", "property": "dielectric response", "method": {"name": "r²SCAN perturbation theory, at 0 K", "program": "dft"}, "notes": ["The indices and the reflectance, at normal incidence, hold well below the gap and above the vibrations, and the polarisability is by Clausius and Mossotti's relation.", "Tensors have x along a and y in the plane of a and b, and a Born tensor is that of the atom at its site's listed position, with a row for each direction of the field.", "The listed frequencies are harmonic, at Γ and transverse, with each degenerate set given once. Stability away from Γ wasn't calculated.", "The static permittivity is for a cell that keeps its shape, so it leaves out any part from a piezoelectric strain.", "The remaining notes are on the crystal's structure and ground state.", "The gap in r²SCAN is typically 20 to 30% too narrow, by our tests."], "caution": "Some of these results are doubtful; see the notes after them.", "structure": {"cell": {"a": 5.723}, "sites": [["Zr", "4a", 0.3213, 0.3213, 0.3213], ["O", "4a", 0.905, 0.905, 0.905], ["S", "4a", 0.5821, 0.5821, 0.5821]], "relaxed_in": "r²SCAN", "starting_structure": "a measured one from the Crystallography Open Database"}, "values": {"static_permittivity": 16.9, "electronic_permittivity": 7.01, "ionic_permittivity": 9.94, "refractive_index": 2.65, "principal_refractive_indices": [2.647, 2.647, 2.647], "birefringence": 0.0, "reflectance_below_the_gap": 0.204, "electronic_polarisability_Å3_per_formula_unit": 7.46, "static_permittivity_tensor": [[16.9, 0, 0], [0, 16.9, 0], [0, 0, 16.9]], "electronic_permittivity_tensor": [[7.01, 0, 0], [0, 7.01, 0], [0, 0, 7.01]], "born_charges_e": [{"site": "Zr", "mean": 5.2, "tensor": [[5.2, -0.2, -0.39], [-0.39, 5.2, -0.2], [-0.2, -0.39, 5.2]]}, {"site": "O", "mean": -3.05, "tensor": [[-3.05, 0.73, 0.7], [0.7, -3.05, 0.73], [0.73, 0.7, -3.05]]}, {"site": "S", "mean": -2.14, "tensor": [[-2.14, 0.2, -0.02], [-0.02, -2.14, 0.2], [0.2, -0.02, -2.14]]}], "infrared_active_frequencies_cm-1": [177, 217, 247, 273, 293, 362, 503, 579], "permittivity_that_each_adds": [0.95, 0.71, 1.37, 3.64, 0.7, 0.0, 2.37, 0.2], "other_optical_frequencies_cm-1": [142, 164, 248, 255, 311, 494], "highest_polar_longitudinal_frequency_cm-1": 626}, "ground_state": {"method": "r²SCAN", "program": "dft", "energy_above_hull_meV_per_atom": 0, "magnetic_order": "none"}, "notes_on_the_results": {"notes": ["The k-mesh may be coarse for the vibrations. It wasn't refined further, since a small error in their forces would change the static permittivity by under 4%.", "Of the 9.94 that the ions add to the mean permittivity, 3.64 comes from the vibration at 273 cm⁻¹ (kinetic energy 53% Zr and 43% S), 2.37 from that at 503 cm⁻¹ (91% O) and 1.37 from that at 247 cm⁻¹ (85% S). The lowest vibration that adds 0.1 or more is at 177 cm⁻¹ (92% Zr), and adds 0.95. The polar vibrations' mean frequency, weighted by what each adds and taken over inverse squares, is 271 cm⁻¹.", "The lowest optical vibration's kinetic energy is 92% Zr, and the highest one's 91% O.", "The remaining notes are on the crystal's structure and ground state.", "An estimate puts this formula's other structure higher. It rests on a stored DFT result in the DFT code's r²SCAN+rVV10, shifted by a fit to the scale of the DFT code's r²SCAN. Only the shift depends on a structure that a learned potential relaxed."], "on_the_method": {"known_error": "In our tests against measurements, in r²SCAN, electronic permittivities over 5, in transition metals' compounds, were typically 16% too high (12 crystals), and static ones under 20 in those compounds were 13% off (10, mostly measured at room temperature)."}}, "run_times": {"this_property": ["r²SCAN DFPT Γ-point phonons, permittivity and Born charges with their ground state (12 atoms, 54 k-points, 54-point k-mesh for the density and further k-points of its own for the field's response): 15 s on 16 vCPUs (AMD EPYC)."]}}